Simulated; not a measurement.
{"formula": "MgMnRu2C", "space_group": "P4/mmm", "property": "relaxed structure and formation energy", "method": {"name": "r²SCAN", "program": "dft", "known_error": "On magnetic metals in our tests, it missed measured formation enthalpies by 0.08 eV per atom and volumes by 2% on average. Its competing phases and elements may have used any of our builds. Put on one zero, their energies agreed within 0.13 meV per atom in nine of ten, but about one magnetic run in fifty ended in another state."}, "notes": ["A learned potential took the relaxation's first steps, and DFT finished it. No distortion of lower symmetry was looked for, except any that an order of spins or orbitals brings, so the crystal may be unstable against one.", "The hull is built from a list of measured and predicted phases of these elements, in the same method. Most of those were relaxed by a learned potential and then loosely by DFT, which in a few left the potential's cell as it was.", "In our tests the cohesive energies of 22 transition metals missed by 0.4 eV per atom on average, and a compound carries its elements' errors in proportion.", "The states at the Fermi level are averaged over about 0.1 eV.", "Our list of phases has no other structure of this formula, so none was compared.", "r²SCAN can give a metal moments that are too large, or that the real one lacks, and can choose the wrong order."], "caution": "Some of these results are doubtful; see the notes after them.", "structure": {"cell": {"a": 4.071, "c": 3.914}, "sites": [["Mg", "1a", 0, 0, 0], ["Mn", "1c", 0.5, 0.5, 0], ["Ru", "2e", 0, 0.5, 0.5], ["C", "1d", 0.5, 0.5, 0.5]], "relaxed_in": "r²SCAN", "before_relaxation": {"source": "a calculated one from the Alexandria database", "space_group": "P4/mmm", "cell": {"a": 4.098, "c": 3.863}, "sites": [["Mg", "1a", 0, 0, 0], ["Mn", "1c", 0.5, 0.5, 0], ["Ru", "2e", 0, 0.5, 0.5], ["C", "1d", 0.5, 0.5, 0.5]]}}, "values": {"formation_energy_eV_per_atom": -0.053, "energy_above_hull_meV_per_atom": 42, "cohesive_energy_eV_per_atom": 5.08, "band_gap_eV": 0.0, "states_at_fermi_level_per_eV_per_atom": 0.59, "unenhanced_sommerfeld_coefficient_mJ_per_K2_per_mol_of_atoms": 1.4, "density_g_per_cm3": 7.51, "volume_Å3_per_atom": 12.97, "magnetic_order": "antiferromagnetic", "kind_of_order_is_decided_in_this_method": true, "net_moment_μB_per_formula_unit": 0.0, "dimensions_of_bonding": 3, "is_polar": false, "nearest_neighbours_Å": {"Mn–C": 1.96, "Ru–C": 2.04, "Mg–Ru": 2.82}, "neighbours": {"Mg": "8 Ru at 2.82 Å and 4 Mn at 2.88 Å [cuboctahedron]", "Mn": "2 C at 1.96 Å (180° apart), 8 Ru at 2.82 Å and 4 Mg at 2.88 Å", "Ru": "2 C at 2.04 Å (180° apart), 4 Mg at 2.82 Å, 4 Mn at 2.82 Å and 4 Ru at 2.88 Å", "C": "2 Mn at 1.96 Å and 4 Ru at 2.04 Å [CMn₂Ru₄ octahedron]"}, "shortest_distances_of_other_pairs_Å": {"Mg–Mg": 3.91, "Mn–Mn": 3.91}, "lowest_mixture_of_other_formulas": [{"formula": "MnRu", "space_group": "Pm-3m", "share_of_atoms": 0.4, "formation_energy_eV_per_atom": -0.122, "structure_is_by_analogy": true}, {"formula": "Mg3Ru2", "space_group": "P4_132", "share_of_atoms": 0.333, "formation_energy_eV_per_atom": -0.138, "structure_is_from": "the Materials Project"}, {"formula": "C", "share_of_atoms": 0.2}, {"formula": "Ru", "share_of_atoms": 0.067}], "energy_above_that_mixture_meV_per_atom": 42}, "notes_on_the_results": {"notes": ["The formation energy is relative to hcp Mg, antiferromagnetic δ-Mn (lower in r²SCAN than its usual form), hcp Ru and graphite.", "In its magnetic order, a distortion strains the crystal by up to 0.3%, which is averaged out in the structure that is given."]}, "run_times": {"relaxation_and_ground_state": ["The learned potential PET-OMat, first guess at the structure, which DFT may not use (5 atoms): 9 s on 4 vCPUs (AMD EPYC).", "r²SCAN single point, 14 runs: from 4 s (5 atoms, 490 k-points, light settings) to 17 s (5 atoms, 1,296 k-points, spin-polarised) on 4 vCPUs (AMD EPYC), summing to 2.3 min.", "r²SCAN single point (10 atoms, 700 k-points, spin-polarised): 17 s on 16 vCPUs (AMD EPYC).", "r²SCAN relaxation (5 atoms, 588 k-points, spin-polarised, 5 steps): 12 s on 4 vCPUs (AMD EPYC).", "r²SCAN relaxation, 3 runs (spin-polarised): from 10 s (10 atoms, 300 k-points, 5 steps) to 15 s (10 atoms, 294 k-points, 5 steps) on 16 vCPUs (AMD EPYC), summing to 36 s.", "r²SCAN single point with band energies (10 atoms, 700 k-points, bands at 296 k-points, spin-polarised): 23 s on 16 vCPUs (AMD EPYC).", "Together these used 31 vCPU-minutes."]}}